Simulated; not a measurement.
{"formula": "RbLiCu2(SO4)2(OH)·H2O", "space_group": "Cm", "property": "refractive index and optical absorption", "method": {"name": "r²SCAN by independent particles, moved to HSE06's gap, without excitons, local fields, phonons or spin–orbit coupling", "program": "dft", "known_error": "We have no test on magnets, and in our tests on 54 other crystals with direct gaps over 1.2 eV, it missed the refractive index measured below the gap by 3% on average."}, "notes": ["The onsets share the error of HSE06's gap. In our tests on nine magnetic oxides of copper, HSE06's gap was always wider than the measured one, by 1.4 eV on average.", "Coordinates of k are in the reciprocal axes of the conventional cell.", "The remaining notes are on the crystal's structure and ground state.", "r²SCAN binds monovalent Cu in oxides too weakly against divalent Cu and the metal, by about 0.1 eV for each Cu atom in our test against measurement. So it makes Cu₂O unstable against CuO and Cu, though the real one is stable.", "r²SCAN can choose the wrong magnetic order, or give one to a crystal that really has none."], "caution": "Some of these results are doubtful; see the notes after them.", "structure": {"cell": {"a": 9.704, "b": 6.274, "c": 7.657, "beta": 105.92}, "sites": [["Rb", "2a", -0.0042, 0, -0.0044], ["Li", "2a", 0.3309, 0, 0.7733], ["Cu", "4b", 0.1847, 0.2541, 0.4508], ["H", "2a", 0.0779, 0, 0.6272], ["H", "2a", 0.7091, 0, 0.1783], ["H", "2a", 0.8547, 0, 0.3269], ["S", "2a", 0.3808, 0, 0.2097], ["S", "2a", 0.5869, 0, 0.7658], ["O", "2a", 0.1603, 0, 0.5801], ["O", "2a", 0.2619, 0, 0.302], ["O", "2a", 0.3158, 0, 0.0117], ["O", "2a", 0.6793, 0, 0.6349], ["O", "2a", 0.6837, 0, 0.9511], ["O", "2a", 0.7521, 0, 0.3121], ["O", "4b", -0.0072, 0.3104, 0.7326], ["O", "4b", 0.4682, 0.1944, 0.265]], "relaxed_in": "r²SCAN", "starting_structure": "a calculated one from the Alexandria database"}, "values": {"refractive_index_at_long_wavelengths": 2.07, "electronic_permittivity": 4.28, "refractive_index_at_589_nm": 1.59, "refractive_index_at_589_nm_by_polarisation": {"along b": 1.39, "at 42° from a": 1.65, "at 26° from c": 1.71}, "birefringence_at_long_wavelengths": 0.997, "birefringence_at_589_nm": 0.319, "abbe_number": null, "onset_of_direct_absorption_at_1_per_μm_eV": 0.82, "onset_above_band_gap_eV": 0.07, "onset_of_direct_absorption_at_10_per_μm_eV": 0.83, "direct_absorption_at_589_nm_per_μm": 0.14, "efficiency_of_an_ideal_solar_cell_0.5_μm_thick_by_direct_absorption_percent": 9.1}, "ground_state": {"method": "r²SCAN", "program": "dft", "energy_above_hull_meV_per_atom": 57, "magnetic_order": "ferromagnetic", "kind_of_order_is_decided_in_this_method": false}, "notes_on_the_results": {"notes": ["Every transition is moved up by 0.52 eV, which makes the least direct gap 0.82 eV, as in HSE06. The band gap in HSE06 is 0.76 eV, and without phonons nothing is absorbed between the two.", "The transition across r²SCAN's least direct gap, at a point near k = (0.01, 0.46, −0.48), is weak: its Kane energy 2|p|²/m is 0.04 eV, as a mean over polarisations. No transition at that point up to 3.0 eV higher has a mean Kane energy of 1 eV. But absorption is strong just above that gap, so the transition across the least direct gap doesn't describe the edge.", "Some polarisation reaches 1 per μm at 0.82 eV, but from 2.95 to 3.46 eV none does, and only at 3.50 eV do they all. The first polarisation lies along b and the last at 33° from a, 90° apart. In between, the strongest absorption falls back to 0.00 per μm, at 1.39 eV.", "Up to 8 eV, the mean ε₂, smoothed by 0.1 eV, has peaks of 0.27 at 1.8 eV, 0.30 at 4.1 eV and 0.53 at 5.6 eV.", "Light of 589 nm lies above the direct gap, so the index there is the real part of a complex one, which we haven't tested and which can change fast with the wavelength. The mean index rises by 0.0774 from 656 to 486 nm, for an Abbe number of 7.6, which doesn't count, since the crystal absorbs at or near those wavelengths.", "Sunlight (AM1.5G) offers 57.3 mA/cm² above the band gap of 0.76 eV, of which a film 500 nm thick on a mirror, with no reflection at its front, absorbs 22.0 by direct transitions. With only the radiative loss of a perfect absorber with that gap, a film's efficiency would be 9.1%. That is as uncertain as the absorption near the edge.", "The shift exceeds the gap that it corrects, so the strength of the absorption near the edge is uncertain. Where that absorption is strong, the index is uncertain too, even at long wavelengths. In a magnet one shift for all transitions is crude, and those within an ion's own shell, which colour many such crystals, are missing. Local fields, which are strong in a molecule or a molecular ion, would lower the index most along its bonds, and can halve the birefringence.", "A weaker band lies below the main absorption, and the onset at 1 per μm may be either's.", "The remaining notes are on the crystal's structure and ground state.", "Another structure of this formula, one from the Materials Project in space group P1, lies 13 meV per atom below the crystal.", "The magnetic order is undecided, since the lowest states are too close to rank with confidence.", "Without a U, the gap in r²SCAN of a compound with moments on an open d shell can be several times too narrow."]}, "run_times": {"this_property": ["HSE06 single point with band energies, 3 runs (19 atoms, 30 k-points, spin-polarised): from 47 s (bands at 6 k-points) to 64 s (bands at 14 k-points) on 16 vCPUs (Intel Xeon), summing to 2.8 min.", "PBEsol+U single point, 2 runs (19 atoms, 16 k-points, spin-polarised): 12 s each on 4 vCPUs (Intel Xeon).", "PBEsol+U search for the lowest filling of the orbitals (19 atoms, 16 k-points, spin-polarised, light settings): 15 s on 4 vCPUs (Intel Xeon).", "r²SCAN single point with independent-particle optics (19 atoms, 192 k-points, 96-point k-mesh for the optics, 115 bands, k·p interpolation between the k-points, spin-polarised): 40 s on 16 vCPUs (AMD EPYC).", "r²SCAN single point with independent-particle optics (19 atoms, 192 k-points, 1 k-point for the optics, 22 empty bands, spin-polarised): 99 s on 16 vCPUs (Intel Xeon).", "Together these used 84 vCPU-minutes."]}}